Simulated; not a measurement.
{"formula": "TlScS2", "space_group": "P6_3/mmc", "property": "infrared spectrum", "method": {"name": "r²SCAN, from the harmonic vibrations at Γ and the Born charges", "program": "dft", "known_error": "In our tests of r²SCAN on 200 measured infrared and Raman lines of 41 crystals, half of the frequencies were within 1.6% and nine in ten within 7%, soft ones worst, but no intensity was compared with a measurement."}, "notes": ["By symmetry, the optical modes are A1g + E1g + 2E2g, seen in Raman spectra alone; 2A2u + 2E1u, seen in infrared spectra alone; and 2B1g + 2B2u + 2E2u, seen in neither.", "Only a few kinds of bond are examined in naming a mode's motion, so it may also stretch others.", "The lines are at their harmonic, transverse frequencies. Stability away from Γ wasn't calculated. Intensities are areas, averaged over directions and for a mole of the formula as it's written. A relative one has the largest as 100, and is null where symmetry forbids the line. Brackets give the direction of the field that is absorbed. Only the main shares of the kinetic energy are given.", "The values leave out spin–orbit coupling.", "The remaining notes are on the crystal's structure and ground state.", "With spin–orbit coupling a gap in r²SCAN is usually too narrow, so it needn't be nearer the real one than the gap without."], "caution": "The crystal's structure or ground state is in some doubt; see the notes after the results.", "values": {"infrared_active_lines": 4, "strongest_line_cm-1": 217, "its_intensity_km_per_mol": 1914, "total_intensity_km_per_mol": 2751, "highest_polar_longitudinal_frequency_cm-1": 367, "lines": [{"frequency_cm-1": 33, "symmetry": "E2g", "relative_intensity": null, "raman_active": true, "kinetic_energy": "Tl 100%"}, {"frequency_cm-1": 54, "symmetry": "E2u", "relative_intensity": null, "raman_active": false, "kinetic_energy": "S 53%, Sc 47%"}, {"frequency_cm-1": 58, "symmetry": "E1u (⊥ c)", "relative_intensity": 2, "raman_active": false, "kinetic_energy": "S 35%, Tl 35%, Sc 30%"}, {"frequency_cm-1": 76, "symmetry": "B1g", "relative_intensity": null, "raman_active": false, "kinetic_energy": "Tl 99%"}, {"frequency_cm-1": 76, "symmetry": "A2u (∥ c)", "relative_intensity": 16, "raman_active": false, "kinetic_energy": "S 52%, Tl 34%"}, {"frequency_cm-1": 115, "symmetry": "B2u", "relative_intensity": null, "raman_active": false, "kinetic_energy": "S 56%, Sc 44%"}, {"frequency_cm-1": 209, "symmetry": "E2g", "relative_intensity": null, "raman_active": true, "kinetic_energy": "S 100%"}, {"frequency_cm-1": 212, "symmetry": "E1g", "relative_intensity": null, "raman_active": true, "kinetic_energy": "S 100%"}, {"frequency_cm-1": 217, "symmetry": "E1u (⊥ c)", "relative_intensity": 100, "raman_active": false, "kinetic_energy": "Sc 56%, S 44%", "motion": "stretches Sc–S"}, {"frequency_cm-1": 220, "symmetry": "E2u", "relative_intensity": null, "raman_active": false, "kinetic_energy": "Sc 53%, S 47%", "motion": "stretches Sc–S"}, {"frequency_cm-1": 291, "symmetry": "A1g", "relative_intensity": null, "raman_active": true, "kinetic_energy": "S 100%"}, {"frequency_cm-1": 292, "symmetry": "B1g", "relative_intensity": null, "raman_active": false, "kinetic_energy": "S 99%"}, {"frequency_cm-1": 312, "symmetry": "A2u (∥ c)", "relative_intensity": 26, "raman_active": false, "kinetic_energy": "Sc 72%, S 27%", "motion": "stretches Sc–S"}, {"frequency_cm-1": 367, "symmetry": "B2u", "relative_intensity": null, "raman_active": false, "kinetic_energy": "Sc 56%, S 44%", "motion": "stretches Sc–S"}]}, "structure": {"cell": {"a": 3.785, "c": 14.961}, "sites": [["Tl", "2c", "1/3", "2/3", 0.25], ["Sc", "2a", 0, 0, 0], ["S", "4f", "1/3", "2/3", 0.5945]], "relaxed_in": "r²SCAN", "starting_structure": "a calculated one from the Materials Project"}, "ground_state": {"method": "r²SCAN", "program": "dft", "energy_above_hull_meV_per_atom": 0, "magnetic_order": "none"}, "notes_on_the_results": {"notes": ["The Born charges, as means over directions and each element's atoms, are 2.24 for Tl, 3.82 for Sc and −3.03 for S. A line's dipole needn't follow from the mean Born charges, since their principal values run from 1.60 to 3.54 for Tl and from 2.65 to 4.40 for Sc.", "The remaining notes are on the crystal's structure and ground state.", "Without spin–orbit coupling, a narrow gap in r²SCAN of a compound of Sb, Te, Hg or Tl can be too wide as well as too narrow."]}, "run_times": {"this_property": ["r²SCAN DFPT Γ-point phonons, permittivity and Born charges with their ground state (8 atoms, 98 k-points, further k-points of its own for the field's response): 25 s on 16 vCPUs (AMD EPYC)."]}}